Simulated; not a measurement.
{"formula": "CaAuIn2", "space_group": "Cmcm", "property": "shifts of the vibrations at Γ with pressure", "method": {"name": "harmonic modes at Γ, from force constants by perturbation theory in r²SCAN, in cells with 2% less and more volume, with the shape and atoms relaxed", "program": "The DFT code, with our own scripts for the modes and their slopes", "known_error": "In our only test on a metal, Sb, the slope was nearly twice the measured one, while in 14 insulators without moments, half of 62 measured slopes, all under 10 cm⁻¹ per GPa, were met within 0.4."}, "notes": ["A Grüneisen parameter is −d ln ν/d ln V, and a slope is that times the frequency over the bulk modulus, both at zero pressure and 0 K.", "In our tests, two codes' Grüneisen parameters differed by up to 0.15 for lines above 170 cm⁻¹, and mostly by up to 0.4 for those from 90 to 150, and none under 90 was compared. For a line near 90 cm⁻¹ that pressure softens fast, they were −5.9 and −4.4.", "In our tests on 20 non-magnetic metals in r²SCAN, 1.5 times the k-points along each axis changed the highest line's Grüneisen parameter by 3% or less in 18, and by 10 and 14% in the other two.", "The k-points can move a metal's low modes far: in our tests a denser mesh raised one by half in one metal, and made a large imaginary one real in another.", "The values leave out spin–orbit coupling."], "caution": "Some of these results are doubtful; see the notes after them.", "structure": {"cell": {"a": 4.581, "b": 10.864, "c": 7.6}, "sites": [["Ca", "4c", 0, 0.0749, 0.25], ["Au", "4c", 0, 0.7888, 0.25], ["In", "8f", 0, 0.3645, 0.0509]], "relaxed_in": "r²SCAN", "starting_structure": "a measured one from the Crystallography Open Database"}, "values": {"highest_mode_slope_cm-1_per_GPa": 5.8, "highest_mode_gruneisen_parameter": 2.08, "least_gruneisen_parameter_of_modes_from_50_cm-1": 1.5, "modes": [{"frequency_cm-1": 55, "symmetry": "B1g", "allowed_in": "Raman", "gruneisen_parameter": 1.5, "slope_cm-1_per_GPa": 1.3, "kinetic_energy_and_motion": "Au 66%, In 34%"}, {"frequency_cm-1": 63, "symmetry": "Ag", "allowed_in": "Raman", "gruneisen_parameter": 1.8, "slope_cm-1_per_GPa": 1.8, "kinetic_energy_and_motion": "Au 93%"}, {"frequency_cm-1": 67, "symmetry": "B1u", "allowed_in": "infrared", "gruneisen_parameter": 1.9, "slope_cm-1_per_GPa": 2.1, "kinetic_energy_and_motion": "In 88%"}, {"frequency_cm-1": 70, "symmetry": "B3g", "allowed_in": "Raman", "gruneisen_parameter": 1.9, "slope_cm-1_per_GPa": 2.1, "kinetic_energy_and_motion": "Au 65%, In 32%"}, {"frequency_cm-1": 92, "symmetry": "B2u", "allowed_in": "infrared", "gruneisen_parameter": 2.2, "slope_cm-1_per_GPa": 3.1, "kinetic_energy_and_motion": "Au 54%, In 46%"}, {"frequency_cm-1": 93, "symmetry": "Au", "allowed_in": "neither Raman nor infrared", "gruneisen_parameter": 2.2, "slope_cm-1_per_GPa": 3.2, "kinetic_energy_and_motion": "In 100%"}, {"frequency_cm-1": 95, "symmetry": "B3g", "allowed_in": "Raman", "gruneisen_parameter": 2.0, "slope_cm-1_per_GPa": 3.0, "kinetic_energy_and_motion": "In 76%"}, {"frequency_cm-1": 104, "symmetry": "B1u", "allowed_in": "infrared", "gruneisen_parameter": 2.1, "slope_cm-1_per_GPa": 3.4, "kinetic_energy_and_motion": "Au 42%, Ca 30%, In 27%"}, {"frequency_cm-1": 105, "symmetry": "B2g", "allowed_in": "Raman", "gruneisen_parameter": 1.6, "slope_cm-1_per_GPa": 2.7, "kinetic_energy_and_motion": "In 100%"}, {"frequency_cm-1": 109, "symmetry": "Ag", "allowed_in": "Raman", "gruneisen_parameter": 2.5, "slope_cm-1_per_GPa": 4.3, "kinetic_energy_and_motion": "In 79%, Ca 21%"}, {"frequency_cm-1": 114, "symmetry": "B3u", "allowed_in": "infrared", "gruneisen_parameter": 2.4, "slope_cm-1_per_GPa": 4.3, "kinetic_energy_and_motion": "Au 56%, In 29%"}, {"frequency_cm-1": 121, "symmetry": "B1g", "allowed_in": "Raman", "gruneisen_parameter": 2.0, "slope_cm-1_per_GPa": 3.9, "kinetic_energy_and_motion": "In 47%, Au 27%, Ca 26%"}, {"frequency_cm-1": 135, "symmetry": "B3g", "allowed_in": "Raman", "gruneisen_parameter": 2.3, "slope_cm-1_per_GPa": 4.8, "kinetic_energy_and_motion": "In 78%, Au 21%"}, {"frequency_cm-1": 144, "symmetry": "B2u", "allowed_in": "infrared", "gruneisen_parameter": 1.9, "slope_cm-1_per_GPa": 4.4, "kinetic_energy_and_motion": "In 88%"}, {"frequency_cm-1": 148, "symmetry": "B1u", "allowed_in": "infrared", "gruneisen_parameter": 1.7, "slope_cm-1_per_GPa": 3.9, "kinetic_energy_and_motion": "Ca 55%, In 36%"}, {"frequency_cm-1": 149, "symmetry": "Ag", "allowed_in": "Raman", "gruneisen_parameter": 1.9, "slope_cm-1_per_GPa": 4.5, "kinetic_energy_and_motion": "In 96%"}, {"frequency_cm-1": 160, "symmetry": "B3u", "allowed_in": "infrared", "gruneisen_parameter": 2.3, "slope_cm-1_per_GPa": 5.8, "kinetic_energy_and_motion": "Ca 77%, In 22%"}, {"frequency_cm-1": 160, "symmetry": "B3g", "allowed_in": "Raman", "gruneisen_parameter": 1.7, "slope_cm-1_per_GPa": 4.3, "kinetic_energy_and_motion": "Ca 86%"}, {"frequency_cm-1": 164, "symmetry": "B2u", "allowed_in": "infrared", "gruneisen_parameter": 2.1, "slope_cm-1_per_GPa": 5.5, "kinetic_energy_and_motion": "Ca 80%, In 17%"}, {"frequency_cm-1": 165, "symmetry": "B1g", "allowed_in": "Raman", "gruneisen_parameter": 2.1, "slope_cm-1_per_GPa": 5.5, "kinetic_energy_and_motion": "Ca 74%, In 19%"}, {"frequency_cm-1": 178, "symmetry": "Ag", "allowed_in": "Raman", "gruneisen_parameter": 2.08, "slope_cm-1_per_GPa": 5.8, "kinetic_energy_and_motion": "Ca 73%, In 22%"}], "bulk_modulus_GPa": 64, "percent_change_of_axes_for_1_percent_of_volume": {"a": 0.22, "b": 0.38, "c": 0.4}}, "ground_state": {"method": "r²SCAN", "program": "dft", "energy_above_hull_meV_per_atom": 0, "magnetic_order": "none"}, "notes_on_the_results": {"notes": ["If it's really a metal, free electrons largely hide the infrared lines.", "A separate calculation of its harmonic spectrum, by frozen waves, found no imaginary mode at its own wavevectors."]}, "run_times": {"this_property": ["r²SCAN relaxation in a fixed cell, 6 runs (8 atoms, 540 k-points): from 9 s (2 steps) to 34 s (3 steps) on 16 vCPUs, summing to 1.8 min.", "r²SCAN DFPT Γ-point phonons with their ground state, 3 runs (8 atoms, 540 k-points): 4.8 to 8.5 min each on 16 vCPUs (AMD EPYC), summing to 21 min.", "Together these used 6.0 vCPU-hours."]}}